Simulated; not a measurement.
{"material": "HfGa₂ on 3C-SiC(001)", "family": "contacts to silicon carbide", "design": {"semiconductor": "3C-SiC", "face": "(001)", "contact": "HfGa2"}, "name": "HfGa₂ on 3C-SiC(001)", "semiconductor": "3C-SiC", "semiconductor_face": "(001)", "contact": "HfGa2", "contact_structure": "relaxed from COD 1522868", "contact_space_group": "I4_1/amd", "spin": "none, so any magnetic order is left out", "terminating_element": null, "segregated_element": null, "method": "Periodic cells of alternating semiconductor and contact, each with two interfaces and its own orientation of the contact, which takes the strain. The learned potential PET-MAD chose each cell's endings and arrangement. Our DFT code then relaxed all but the semiconductor's middle in r²SCAN (PAW, 480 eV). A barrier joins r²SCAN's Fermi level to the bulk's HSE06 band edges through the electrostatic potential in that middle, with spin–orbit coupling in the valence edge. It and the interface energy are means of the cell's two interfaces. The interface energy is against the bulk semiconductor and the strained contact, whose strain energy is the learned potential's, at the chemical potentials given, and against the pure element for any added atoms. A relaxation has settled once its forces are under 0.12 eV/Å and the next step promises under 0.03 eV, or once they are under 0.35 eV/Å and two steps have gained under 0.03 eV.", "check_against_measurements": {"summary": "This method failed its comparison with measurements on such contacts. Against 8 published barriers of cleanly laid or reacted contacts on bare 6H-SiC, it was 0.39 eV off (root mean square), and 0.18 eV too high on average. Seven more, on oxygen-covered 3C-SiC, were 0.71 eV too low. Over all 15, the difference between two contacts was 0.51 eV off, which is worse than the 0.41 eV of predicting none, and had the right sign in only 12 of 23 pairs that differ by 0.2 eV or more. Most compounds, and interface energies, are unchecked. The calculated gaps are 0.11 to 0.14 eV under the measured ones in Hara's thesis (Kyoto University). So these values are this method's, and aren't known to be a real contact's.", "properties": {}}, "notes": ["with one cell, the barrier is that of the arrangement found, and another search could give a different one", "every interface is clean and at 0 K; the search lets the outer 3 to 4 Å of each crystal mix, which for a reactive metal can take up most or all of the contact, as that may be only 11 Å thick", "the search is short and can miss the lowest arrangement, and the barriers have no image lowering or band bending", "the k-mesh is shifted to leave out the zone's centre, so states at a band's very edge aren't sampled; a negative barrier means that the Fermi level lies in the band, and its size is rough", "VASP supplied the band edges' small steps from the k-mesh to the true extrema, and the spin–orbit shift"], "electron_barrier_eV": 0.5, "hole_barrier_eV": 1.73, "hse06_band_gap_eV": 2.22, "interface_energy_J_per_m2": 2.17, "values_are": "means over the cells", "cells_without_a_result": 0, "barrier_standard_error_eV": 0.27, "barrier_standard_error_is": "from the 0.27 eV by which such a contact's cells usually scatter", "chemical_potentials_against_the_elements_eV": {"Si": -0.36, "C": -0.36, "Hf": -0.75, "Ga": -0.38}, "cells": [{"contact_face": "(001)", "contact_strains_percent": [-3.4, -3.4], "area_angstrom2": 75.8, "formula": "C74Ga50Hf31Si80", "electron_barrier_eV": 0.5, "hole_barrier_eV": 1.73, "interface_energy_J_per_m2": 2.17, "rough_electron_barriers_at_the_semiconductors_upper_and_lower_faces_from_the_field_in_its_middle_eV": [0.62, 0.37], "k_mesh": [4, 4, 1], "largest_force_eV_per_angstrom": 0.057, "relaxation_settled": true, "thickest_mixed_layer_angstrom": 0.0, "contact_atoms": 81, "contact_atoms_over_3.6_angstrom_from_the_semiconductors": 60, "structure_from_the_learned_potential": {"lattice_angstrom": [[6.157, 6.157, 0.0], [-6.157, 6.157, 0.0], [3.329, -0.812, 40.24]], "species": ["Hf", "Hf", "Hf", "Hf", "Hf", "Ga", "Ga", "Ga", "Ga", "Ga", "Ga", "Ga", "Ga", "Ga", "Ga", "Hf", "Hf", "Hf", "Hf", "Hf", "Hf", "Si", "Si", "Si", "Si", "Si", "Si", "Si", "Si", "C", "C", "C", "C", "C", "C", "C", "C", "Si", "Si", "Si", "Si", "Si", "Si", "Si", "Si", "C", "C", "C", "C", "C", "C", "C", "C", "Si", "Si", "Si", "Si", "Si", "Si", "Si", "Si", "C", "C", "C", "C", "C", "C", "C", "C", "Si", "Si", "Si", "Si", "Si", "Si", "Si", "Si", "C", "C", "C", "C", "C", "C", "C", "C", "Si", "Si", "Si", "Si", "Si", "Si", "Si", "Si", "C", "C", "C", "C", "C", "C", "C", "C", "Si", "Si", "Si", "Si", "Si", "Si", "Si", "Si", "C", "C", "C", "C", "C", "C", "C", "C", "Si", "Si", "Si", "Si", "Si", "Si", "Si", "Si", "C", "C", "C", "C", "C", "C", "C", "C", "Si", "Si", "Si", "Si", "Si", "Si", "Si", "Si", "C", "C", "C", "C", "C", "C", "C", "C", "Si", "Si", "Si", "Si", "Si", "Si", "Si", "Si", "C", "C", "C", "C", "C", "C", "C", "C", "Si", "Si", "Si", "Si", "Si", "Si", "Si", "Si", "C", "C", "Hf", "Hf", "Hf", "Hf", "Hf", "Ga", "Ga", "Ga", "Ga", "Ga", "Ga", "Ga", "Ga", "Ga", "Ga", "Hf", "Hf", "Hf", "Hf", "Hf", "Ga", "Ga", "Ga", "Ga", "Ga", "Ga", "Ga", "Ga", "Ga", "Ga", "Hf", "Hf", "Hf", "Hf", "Hf", "Ga", "Ga", "Ga", "Ga", "Ga", "Ga", "Ga", "Ga", "Ga", "Ga", "Hf", "Hf", "Hf", "Hf", "Hf", "Ga", "Ga", "Ga", "Ga", "Ga", "Ga", "Ga", "Ga", "Ga", "Ga"], "cartesian_positions_angstrom": [[-4.989, 6.793, -15.526], [-1.127, 5.55, -15.524], [0.019, 9.248, -15.445], [2.467, 4.35, -15.411], [3.724, 7.991, -15.414], [-3.67, 4.299, -15.19], [-2.45, 8.045, -15.185], [0.018, 3.091, -14.957], [4.9, 5.561, -14.901], [1.292, 6.777, -14.896], [-3.056, 6.17, -13.615], [-0.622, 1.243, -13.087], [-1.834, 9.858, -13.15], [1.872, 8.639, -13.15], [0.666, 4.935, -13.075], [0.67, 11.086, -12.866], [-0.628, 7.414, -12.852], [1.915, 2.427, -12.835], [-1.878, 3.755, -12.841], [3.103, 6.176, -12.436], [-3.081, 6.163, -11.017], [-1.329, 10.837, -10.446], [1.34, 7.646, -10.449], [-1.297, 1.577, -10.363], [1.279, 4.585, -10.362], [1.115, 1.647, -10.33], [-1.132, 4.515, -10.322], [1.16, 10.707, -10.315], [-1.166, 7.775, -10.312], [-1.515, 9.298, -9.296], [1.514, 9.184, -9.296], [1.529, 6.147, -9.285], [4.629, 6.175, -9.279], [-1.546, 6.163, -9.274], [-4.613, 6.164, -9.278], [1.516, 3.1, -9.201], [-1.518, 3.063, -9.195], [3.086, 3.092, -8.217], [3.078, 6.159, -8.213], [3.068, 9.23, -8.213], [0.004, 0.01, -8.165], [-0.003, 6.157, -8.166], [0.0, 9.24, -8.159], [-3.079, 6.163, -8.129], [-0.0, 3.083, -8.099], [3.082, 4.624, -7.107], [3.072, 7.695, -7.107], [-3.09, 4.608, -7.096], [-3.069, 7.715, -7.096], [0.007, 10.781, -7.083], [-0.008, 7.698, -7.083], [-0.008, 4.636, -7.056], [0.007, 1.529, -7.055], [1.543, 7.697, -5.997], [4.613, 4.622, -5.997], [4.607, 7.692, -5.992], [1.549, 4.626, -5.991], [1.538, 10.775, -5.986], [-1.539, 7.701, -5.986], [-1.548, 4.62, -5.983], [-4.61, 7.699, -5.982], [-1.543, 3.078, -4.903], [-1.545, 6.16, -4.901], [-4.613, 6.157, -4.9], [1.543, 3.083, -4.903], [1.542, 6.162, -4.902], [1.539, 9.235, -4.904], [-1.54, 9.24, -4.904], [4.614, 6.156, -4.903], [0.0, 0.0, -3.81], [0.0, 3.079, -3.81], [-3.079, 3.079, -3.81], [-3.079, 6.157, -3.81], [3.079, 3.079, -3.81], [3.079, 6.157, -3.81], [0.0, 6.157, -3.81], [0.0, 9.236, -3.81], [0.0, 1.539, -2.721], [0.0, 4.618, -2.721], [-3.079, 4.618, -2.721], [-3.079, 7.696, -2.721], [3.079, 4.618, -2.721], [3.079, 7.696, -2.721], [0.0, 7.696, -2.721], [0.0, 10.775, -2.721], [1.539, 10.775, -1.633], [1.539, 1.539, -1.633], [4.618, 7.696, -1.633], [-1.539, 4.618, -1.633], [-1.539, 7.696, -1.633], [4.618, 4.618, -1.633], [1.539, 4.618, -1.633], [1.539, 7.696, -1.633], [-4.618, 6.157, -0.544], [1.539, 3.079, -0.544], [-1.539, 3.079, -0.544], [-1.539, 6.157, -0.544], [-1.539, 9.236, -0.544], [4.618, 6.157, -0.544], [1.539, 6.157, -0.544], [1.539, 9.236, -0.544], [-3.079, 3.079, 0.544], [-3.079, 6.157, 0.544], [0.0, 0.0, 0.544], [0.0, 3.079, 0.544], [0.0, 6.157, 0.544], [0.0, 9.236, 0.544], [3.079, 3.079, 0.544], [3.079, 6.157, 0.544], [-3.079, 4.618, 1.633], [-3.079, 7.696, 1.633], [0.0, 1.539, 1.633], [0.0, 4.618, 1.633], [0.0, 7.696, 1.633], [0.0, 10.775, 1.633], [3.079, 4.618, 1.633], [3.079, 7.696, 1.633], [4.618, 7.696, 2.721], [-1.539, 4.618, 2.721], [-4.618, 4.618, 2.721], [1.539, 1.539, 2.721], [1.539, 4.618, 2.721], [1.539, 7.696, 2.721], [-1.539, 7.696, 2.721], [4.618, 4.618, 2.721], [-1.539, 3.079, 3.81], [-1.539, 6.157, 3.81], [-4.618, 6.157, 3.81], [1.539, 3.079, 3.81], [1.539, 6.157, 3.81], [1.539, 9.236, 3.81], [-1.539, 9.236, 3.81], [4.618, 6.157, 3.81], [-0.002, 0.003, 4.899], [-0.006, 3.08, 4.897], [-3.085, 3.071, 4.904], [-3.075, 6.157, 4.896], [3.089, 3.072, 4.898], [3.079, 6.156, 4.899], [-0.001, 6.162, 4.902], [0.004, 9.226, 4.908], [3.093, 4.615, 5.982], [0.012, 10.774, 5.982], [-0.013, 4.624, 5.985], [-3.085, 4.618, 5.986], [-3.046, 7.689, 5.992], [-0.018, 1.546, 5.99], [3.052, 7.686, 6.003], [0.009, 7.686, 6.021], [-4.6, 7.7, 7.036], [1.543, 4.612, 7.042], [-1.559, 4.63, 7.072], [-1.517, 10.77, 7.073], [-4.619, 4.626, 7.079], [4.579, 7.69, 7.084], [-1.517, 7.683, 7.129], [1.538, 7.678, 7.137], [1.55, 3.073, 8.091], [-4.602, 6.196, 8.132], [-1.598, 3.08, 8.158], [4.632, 6.161, 8.157], [-1.484, 9.241, 8.177], [1.531, 6.099, 8.202], [1.539, 9.235, 8.21], [-1.537, 6.126, 8.238], [0.009, 3.103, 9.11], [3.081, 3.262, 9.21], [0.04, 0.078, 9.223], [3.092, 5.789, 9.252], [-3.097, 3.413, 9.293], [-3.11, 6.181, 9.324], [0.016, 9.327, 9.356], [-0.002, 5.888, 9.351], [-0.124, 1.605, 10.337], [0.101, 10.93, 10.37], [-3.986, 4.779, 11.521], [0.885, 7.184, 11.538], [4.665, 6.102, 11.558], [-2.831, 8.237, 11.602], [-0.327, 3.454, 11.661], [2.177, 4.66, 11.828], [3.305, 8.484, 11.909], [-0.389, 9.646, 11.973], [-1.495, 5.93, 12.031], [0.895, 1.079, 12.155], [2.732, 6.583, 13.776], [-2.198, 4.131, 13.844], [1.513, 2.923, 13.846], [-0.954, 7.783, 13.865], [0.254, 11.52, 13.899], [3.972, 4.119, 14.156], [1.483, 9.065, 14.157], [-3.423, 6.584, 14.253], [0.299, 5.354, 14.258], [-0.982, 1.677, 14.262], [0.89, 1.069, 16.198], [-0.35, 9.669, 16.174], [-1.561, 5.994, 16.201], [3.325, 8.443, 16.182], [2.146, 4.766, 16.189], [-2.804, 8.454, 16.202], [-4.039, 4.737, 16.204], [0.897, 7.22, 16.201], [-0.347, 3.524, 16.218], [4.579, 5.968, 16.197], [-3.426, 6.598, 18.158], [1.493, 9.061, 18.17], [0.273, 5.369, 18.171], [-0.968, 1.672, 18.162], [3.966, 4.133, 18.168], [1.499, 2.904, 18.585], [0.269, 11.527, 18.576], [-0.966, 7.827, 18.588], [-2.192, 4.135, 18.582], [2.731, 6.599, 18.582], [-2.811, 8.44, 20.425], [-4.038, 4.753, 20.412], [0.884, 7.212, 20.429], [-0.348, 3.513, 20.428], [4.574, 5.976, 20.41], [0.874, 1.049, 20.821], [-0.339, 9.676, 20.821], [-1.577, 5.975, 20.827], [3.345, 8.442, 20.823], [2.11, 4.747, 20.826], [1.496, 2.892, 22.801], [0.268, 11.52, 22.826], [-0.96, 7.833, 22.799], [-2.21, 4.122, 22.789], [2.745, 6.602, 22.789], [-3.445, 6.62, 22.794], [1.499, 9.079, 22.824], [0.271, 5.365, 22.818], [-0.959, 1.653, 22.822], [3.987, 4.116, 22.793]]}, "structure_relaxed_in_r2scan": {"lattice_angstrom": [[6.157, 6.157, 0.0], [-6.157, 6.157, 0.0], [3.31, -0.796, 40.176]], "species": ["Hf", "Hf", "Hf", "Hf", "Hf", "Ga", "Ga", "Ga", "Ga", "Ga", "Ga", "Ga", "Ga", "Ga", "Ga", "Hf", "Hf", "Hf", "Hf", "Hf", "Hf", "Si", "Si", "Si", "Si", "Si", "Si", "Si", "Si", "C", "C", "C", "C", "C", "C", "C", "C", "Si", "Si", "Si", "Si", "Si", "Si", "Si", "Si", "C", "C", "C", "C", "C", "C", "C", "C", "Si", "Si", "Si", "Si", "Si", "Si", "Si", "Si", "C", "C", "C", "C", "C", "C", "C", "C", "Si", "Si", "Si", "Si", "Si", "Si", "Si", "Si", "C", "C", "C", "C", "C", "C", "C", "C", "Si", "Si", "Si", "Si", "Si", "Si", "Si", "Si", "C", "C", "C", "C", "C", "C", "C", "C", "Si", "Si", "Si", "Si", "Si", "Si", "Si", "Si", "C", "C", "C", "C", "C", "C", "C", "C", "Si", "Si", "Si", "Si", "Si", "Si", "Si", "Si", "C", "C", "C", "C", "C", "C", "C", "C", "Si", "Si", "Si", "Si", "Si", "Si", "Si", "Si", "C", "C", "C", "C", "C", "C", "C", "C", "Si", "Si", "Si", "Si", "Si", "Si", "Si", "Si", "C", "C", "C", "C", "C", "C", "C", "C", "Si", "Si", "Si", "Si", "Si", "Si", "Si", "Si", "C", "C", "Hf", "Hf", "Hf", "Hf", "Hf", "Ga", "Ga", "Ga", "Ga", "Ga", "Ga", "Ga", "Ga", "Ga", "Ga", "Hf", "Hf", "Hf", "Hf", "Hf", "Ga", "Ga", "Ga", "Ga", "Ga", "Ga", "Ga", "Ga", "Ga", "Ga", "Hf", "Hf", "Hf", "Hf", "Hf", "Ga", "Ga", "Ga", "Ga", "Ga", "Ga", "Ga", "Ga", "Ga", "Ga", "Hf", "Hf", "Hf", "Hf", "Hf", "Ga", "Ga", "Ga", "Ga", "Ga", "Ga", "Ga", "Ga", "Ga", "Ga"], "cartesian_positions_angstrom": [[-4.971, 6.794, -15.557], [-1.167, 5.54, -15.558], [0.01, 9.248, -15.503], [2.466, 4.341, -15.484], [3.71, 7.995, -15.488], [-3.688, 4.292, -15.17], [-2.448, 8.044, -15.167], [0.011, 3.089, -14.941], [4.879, 5.57, -14.934], [1.293, 6.768, -14.943], [-3.069, 6.169, -13.614], [-0.625, 1.249, -13.208], [-1.851, 9.832, -13.243], [1.87, 8.658, -13.247], [0.642, 4.933, -13.212], [0.65, 11.095, -12.891], [-0.631, 7.393, -12.887], [1.912, 2.414, -12.831], [-1.895, 3.766, -12.841], [3.084, 6.17, -12.379], [-3.075, 6.158, -11.032], [-1.363, 10.867, -10.46], [1.373, 7.605, -10.46], [-1.313, 1.569, -10.355], [1.316, 4.585, -10.356], [1.115, 1.629, -10.31], [-1.111, 4.528, -10.311], [1.169, 10.701, -10.336], [-1.164, 7.772, -10.336], [-1.519, 9.296, -9.319], [1.522, 9.176, -9.318], [1.522, 6.138, -9.242], [4.636, 6.175, -9.241], [-1.538, 6.168, -9.265], [-4.616, 6.146, -9.265], [1.514, 3.088, -9.19], [-1.511, 3.068, -9.191], [3.088, 3.087, -8.215], [3.079, 6.157, -8.195], [3.072, 9.228, -8.215], [0.0, 0.001, -8.142], [0.002, 6.156, -8.143], [0.002, 9.236, -8.175], [-3.077, 6.157, -8.129], [0.001, 3.078, -8.088], [3.086, 4.616, -7.098], [3.072, 7.698, -7.098], [-3.09, 4.606, -7.092], [-3.065, 7.709, -7.092], [0.011, 10.768, -7.077], [-0.009, 7.703, -7.077], [-0.012, 4.631, -7.043], [0.013, 1.526, -7.043], [1.544, 7.698, -5.996], [4.615, 4.616, -5.996], [4.608, 7.692, -5.989], [1.55, 4.622, -5.99], [1.541, 10.771, -5.984], [-1.539, 7.7, -5.984], [-1.551, 4.616, -5.978], [-4.605, 7.698, -5.979], [-1.544, 3.076, -4.899], [-1.546, 6.159, -4.898], [-4.611, 6.155, -4.898], [1.544, 3.081, -4.899], [1.542, 6.16, -4.902], [1.54, 9.234, -4.9], [-1.54, 9.237, -4.9], [4.615, 6.153, -4.902], [0.0, 0.0, -3.81], [0.0, 3.079, -3.81], [-3.079, 3.079, -3.81], [-3.079, 6.157, -3.81], [3.079, 3.079, -3.81], [3.079, 6.157, -3.81], [0.0, 6.157, -3.81], [0.0, 9.236, -3.81], [0.0, 1.539, -2.721], [0.0, 4.618, -2.721], [-3.079, 4.618, -2.721], [-3.079, 7.696, -2.721], [3.079, 4.618, -2.721], [3.079, 7.696, -2.721], [0.0, 7.696, -2.721], [0.0, 10.775, -2.721], [1.539, 10.775, -1.633], [1.539, 1.539, -1.633], [4.618, 7.696, -1.633], [-1.539, 4.618, -1.633], [-1.539, 7.696, -1.633], [4.618, 4.618, -1.633], [1.539, 4.618, -1.633], [1.539, 7.696, -1.633], [-4.618, 6.157, -0.544], [1.539, 3.079, -0.544], [-1.539, 3.079, -0.544], [-1.539, 6.157, -0.544], [-1.539, 9.236, -0.544], [4.618, 6.157, -0.544], [1.539, 6.157, -0.544], [1.539, 9.236, -0.544], [-3.079, 3.079, 0.544], [-3.079, 6.157, 0.544], [0.0, 0.0, 0.544], [0.0, 3.079, 0.544], [0.0, 6.157, 0.544], [0.0, 9.236, 0.544], [3.079, 3.079, 0.544], [3.079, 6.157, 0.544], [-3.079, 4.618, 1.633], [-3.079, 7.696, 1.633], [0.0, 1.539, 1.633], [0.0, 4.618, 1.633], [0.0, 7.696, 1.633], [0.0, 10.775, 1.633], [3.079, 4.618, 1.633], [3.079, 7.696, 1.633], [4.618, 7.696, 2.721], [-1.539, 4.618, 2.721], [-4.618, 4.618, 2.721], [1.539, 1.539, 2.721], [1.539, 4.618, 2.721], [1.539, 7.696, 2.721], [-1.539, 7.696, 2.721], [4.618, 4.618, 2.721], [-1.539, 3.079, 3.81], [-1.539, 6.157, 3.81], [-4.618, 6.157, 3.81], [1.539, 3.079, 3.81], [1.539, 6.157, 3.81], [1.539, 9.236, 3.81], [-1.539, 9.236, 3.81], [4.618, 6.157, 3.81], [0.001, 0.004, 4.897], [-0.004, 3.081, 4.896], [-3.083, 3.074, 4.904], [-3.073, 6.158, 4.899], [3.089, 3.071, 4.901], [3.08, 6.153, 4.9], [-0.0, 6.163, 4.904], [0.007, 9.224, 4.906], [3.1, 4.61, 5.983], [0.021, 10.771, 5.968], [-0.01, 4.623, 5.984], [-3.079, 4.621, 5.99], [-3.048, 7.688, 5.999], [-0.006, 1.551, 5.988], [3.063, 7.688, 5.997], [0.014, 7.686, 6.022], [-4.6, 7.7, 7.05], [1.547, 4.614, 7.041], [-1.551, 4.63, 7.08], [-1.495, 10.762, 7.064], [-4.618, 4.624, 7.076], [4.592, 7.69, 7.075], [-1.513, 7.689, 7.133], [1.551, 7.682, 7.135], [1.554, 3.083, 8.101], [-4.606, 6.186, 8.142], [-1.587, 3.078, 8.17], [4.656, 6.152, 8.119], [-1.473, 9.241, 8.18], [1.543, 6.098, 8.199], [1.552, 9.243, 8.2], [-1.532, 6.131, 8.244], [0.014, 3.096, 9.135], [3.102, 3.273, 9.206], [0.029, 0.07, 9.228], [3.129, 5.836, 9.232], [-3.096, 3.4, 9.288], [-3.108, 6.154, 9.321], [0.038, 9.238, 9.374], [0.013, 5.971, 9.35], [-0.15, 1.595, 10.358], [0.091, 10.896, 10.386], [-4.053, 4.793, 11.52], [0.796, 7.259, 11.541], [4.587, 6.058, 11.498], [-2.914, 8.261, 11.597], [-0.371, 3.469, 11.668], [2.061, 4.717, 11.992], [3.248, 8.496, 11.972], [-0.478, 9.657, 12.01], [-1.556, 5.951, 12.062], [0.841, 1.079, 12.159], [2.681, 6.608, 13.737], [-2.248, 4.156, 13.831], [1.45, 2.939, 13.839], [-1.018, 7.806, 13.867], [0.189, 11.535, 13.869], [3.903, 4.145, 14.207], [1.435, 9.085, 14.18], [-3.478, 6.605, 14.268], [0.243, 5.378, 14.284], [-1.037, 1.694, 14.265], [0.837, 1.078, 16.182], [-0.389, 9.7, 16.166], [-1.608, 6.002, 16.196], [3.287, 8.462, 16.177], [2.08, 4.77, 16.203], [-2.847, 8.457, 16.223], [-4.089, 4.755, 16.198], [0.839, 7.235, 16.213], [-0.396, 3.538, 16.232], [4.526, 5.986, 16.194], [-3.469, 6.598, 18.16], [1.457, 9.075, 18.156], [0.235, 5.378, 18.192], [-1.004, 1.675, 18.152], [3.932, 4.15, 18.161], [1.468, 2.911, 18.517], [0.232, 11.53, 18.52], [-1.002, 7.843, 18.52], [-2.228, 4.142, 18.534], [2.698, 6.609, 18.53], [-2.842, 8.451, 20.392], [-4.069, 4.758, 20.382], [0.858, 7.224, 20.407], [-0.381, 3.524, 20.406], [4.547, 5.985, 20.379], [0.844, 1.06, 20.725], [-0.368, 9.683, 20.733], [-1.604, 5.994, 20.725], [3.316, 8.45, 20.746], [2.085, 4.755, 20.726], [1.49, 2.899, 22.687], [0.244, 11.528, 22.72], [-1.006, 7.844, 22.693], [-2.241, 4.14, 22.687], [2.726, 6.604, 22.691], [-3.476, 6.607, 22.704], [1.458, 9.064, 22.73], [0.241, 5.373, 22.714], [-0.974, 1.68, 22.728], [3.961, 4.138, 22.706]]}}], "notes_on_the_results": {"notes": ["the chemical potentials given are in the middle of the range that the two crystals allow; the search could add or remove atoms at those, as if from a reservoir, and the interface energy includes what that gained; had the two crystals been their only source, with pure elements left over, the same cells would give about 2.9 J/m², or less if those elements reacted in turn"]}, "run_times": ["structure search with the learned potential PET-MAD (235 atoms): 1,524 s on 16 vCPUs (AMD EPYC).", "r²SCAN relaxation in our DFT code (235 atoms): 348 s on 16 vCPUs (AMD EPYC).", "r²SCAN single point in our DFT code (235 atoms): 636 s on 60 vCPUs (AMD EPYC)."]}